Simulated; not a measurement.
{"step": "CH3CH(CH3)NCH2* → CH3CH(CH3)NCH* + H*", "face": "CoAl(110)", "about": "Part of a network of reactions for the thermal atomic layer deposition of CoAl on itself. The slab was cut from the crystal at rev-vdW-DF2's lattice (a = 2.839 Å), and is 6.2 Å thick, with its lowest 50% of atoms held and Al and Co outermost. It's the face that NiAl and RhAl have lowest in rev-vdW-DF2, and its surface energy is 5% above that of CoAl's own lowest, (210), at the middle of the film's range of chemical potentials. In rev-vdW-DF2's tests of this slab with Cl, CO and an adatom, a finer k-mesh than the energies' moved an energy of adsorption by up to 0.02 eV (0.8%), a wider cell (where the site was the same) by 0.006 eV (0.3%), and more held layers by 0.04 eV (1.9%), where the percentages are of those energies' mean size. The clean slab has no moment in rev-vdW-DF2, but r²SCAN+rVV10 has a magnetic state that is 41 meV an atom lower, which isn't used.", "method": "Plane-wave PAW DFT in our DFT code. rev-vdW-DF2 made the structures and vibrations, from starts that learned potentials proposed, and r²SCAN+rVV10, optB88-vdW and RPBE are single points on those structures. optB88-vdW is close kin to rev-vdW-DF2, so their agreement shows little, and RPBE has no dispersion, so it binds large fragments too weakly. A star marks what is adsorbed. Each fragment is alone in its cell on a clean face, where a film that grows is crowded and rough. Energies are electronic, with no zero-point energy unless they say so. The slab is Al32Co32, with its lowest 32 atoms held, in a cell of 0.91 nm² by 25 Å, with a dipole correction. Its k-mesh is 2×2 shifted for structures and 3×3 shifted for energies, which are extrapolated from a Gaussian smearing of 0.2 eV. Each energy had a search for lower electronic states. rev-vdW-DF2's also tested for a magnet, and the other methods have spin only where it found one. Wavenumbers are with the slab held still, so by the reduced mass the stretch of a bond to one of its atoms is too low, by up to about half where that atom is much the lighter. Reactants and products are each at their lowest found, and apart, from runs that aren't among those timed here. Free molecules and solids were relaxed in rev-vdW-DF2 too, in cells and meshes of their own, and each method has one cutoff for them and the slab. Atoms count as bonded within 1.22 times the sum of their covalent radii plus 0.1 Å, and hollows of different stacking aren't told apart.", "search": "The learned potential PET-MAD began 18 scans and 40 guesses with the bonds half made, and refined the lowest, which it also tried at 24 other places. Another learned potential climbed from 32 copies of the lowest tops. DFT tried 3 of the lowest paths, and a lower one may exist. Moves between sites and conformers are taken to be faster than the step. One calculator jumped between all these structures, which is the likely cause of any warning on its trajectory's energy.", "known_errors": ["Against 15 barriers of small molecules on Ru, Rh, Ir and NiAl, derived from measurements (three are those of functionals that match molecular beams, one of them RPBE), the mean absolute error was 0.41 eV (46% of the mean size) in rev-vdW-DF2, 0.50 (55%) in r²SCAN+rVV10, 0.35 (39%) in optB88-vdW and 0.16 (18%) in RPBE. On average rev-vdW-DF2 put the 7 from the gas 0.56 eV (77%) too low, the 5 splittings on the surface 0.29 eV (31%) too low and the 3 recombinations 0.28 eV (22%) too high. In rev-vdW-DF2, 29 differences between them of over 0.2 eV (0.87 on average) were 58% off, and 86% had the right sign. So rev-vdW-DF2 missed our pass mark (0.2 eV and 25%, with differences under 50% off and 85% right in sign). RPBE met it. Trends between faces are barely tested. No measured case had a halogen, a precursor or a large ligand, or was on Mo or a silicide.", "A random 162 steps were searched again on PET-MAD alone, about three times as hard and from another seed. In rev-vdW-DF2 its top was over 0.1 eV lower (about 14% of a typical barrier) in 24, and that much higher in 11. Only 10 of the lower ones were converged saddles that lead to the products, and those were at most 0.5 eV lower.", "As a test of the program alone, VASP made r²SCAN+rVV10 single points on the same structures for 1099 steps of smaller fragments without spin. Its barriers differed from our DFT code's by a mean 0.004 eV (0.6% of their mean size), and by at most 0.03."], "outcome": "The top is a saddle that was converged on DFT's forces, with a negative curvature along its mode. DFT relaxations from its two sides gave the structures before and after it. Those could stop at 0.05 eV/Å, so either may be a shelf and no true minimum.", "top_above_the_reactants_eV": {"rev-vdW-DF2": 0.04, "r²SCAN+rVV10": 0.04, "optB88-vdW": 0.06, "RPBE": 0.05, "range": "0.02 eV, of values near zero (0.02 eV without RPBE)"}, "top_above_the_free_molecule_eV": {"rev-vdW-DF2": -2.07, "r²SCAN+rVV10": -2.42, "optB88-vdW": -1.96, "RPBE": -0.76, "range": "1.66 eV, 92% of their mean size (0.46 eV without RPBE)", "signs": "agree"}, "reaction_energy_eV": {"rev-vdW-DF2": -0.55, "r²SCAN+rVV10": -0.55, "optB88-vdW": -0.55, "RPBE": -0.55, "range": "0.00 eV, 0% of their mean size (0.00 eV without RPBE)", "signs": "agree"}, "rates": {"about": "By transition-state theory, at kT/h over the highest in free energy of the top and the two sides, with no tunnelling, diffusion or count of equivalent paths. Where two fragments meet, a constant is per site, and is to be multiplied by both coverages. The adsorbate's atoms vibrate harmonically on a rigid slab, with imaginary modes and those under 50 cm⁻¹ raised to that, which understates the entropy of what is loosely bound.", "°C": [200, 300, 400], "forward": "In every method its free energy only falls, so it's at the theory's ceiling of kT/h, about 1e13 per s.", "backward": {"rev-vdW-DF2_zero_point_change_to_the_top_eV": 0.02, "rev-vdW-DF2_prefactor_over_the_top_at_300_°C_per_s": "3.7e+12", "log10_rate_constant_per_s": {"rev-vdW-DF2": [5.7, 6.9, 7.8], "r²SCAN+rVV10": [5.6, 6.9, 7.7], "optB88-vdW": [5.7, 6.9, 7.8], "RPBE": [5.6, 6.9, 7.8], "range": [0.1, 0.0, 0.1], "range_without_RPBE": [0.1, 0.0, 0.1]}}, "from_the_gas": {"about": "Of an ideal gas that is trapped at every collision, and then either leaves or takes this step, on 15 sites a nm².", "collisions_per_site_and_s_at_10_Pa": [9600.0, 8700.0, 8000.0], "log10_chance_per_collision": {"rev-vdW-DF2": [0.0, 0.0, 0.0], "r²SCAN+rVV10": [0.0, 0.0, 0.0], "optB88-vdW": [0.0, 0.0, 0.0], "RPBE": [0.0, 0.0, -0.1], "range": [0.0, 0.0, 0.1], "range_without_RPBE": [0.0, 0.0, 0.0]}}}, "in_rev-vdW-DF2": {"apart": {"CH3CH(CH3)NCH2*": "C to 1 Al and 2 Co; H to 1 Co; N to 1 Al and 1 Co", "CH3CH(CH3)NCH*": "C to 1 Al and 2 Co; N to 1 Al and 1 Co", "H*": "H to 2 Co"}, "along_the_path": {"before": {"eV_against_the_top_on_the_structures_mesh": -0.05, "parting_C1–H2_Å": 1.24, "bonded": "C to 1 Al and 2 Co; H to 1 Co; N to 1 Al and 1 Co"}, "top": {"eV_against_the_top_on_the_structures_mesh": 0.0, "parting_C1–H2_Å": 1.5, "bonded": "C to 1 Al and 2 Co; H to 1 Co; N to 1 Al and 1 Co"}, "after": {"eV_against_the_top_on_the_structures_mesh": -0.47, "parting_C1–H2_Å": 2.71, "bonded": "C to 1 Al and 2 Co; H to 2 Co; N to 1 Al and 1 Co"}}, "at_the_top": {"bonds_to_the_slab_Å": {"C1–Co(s)": [1.94, 2.05], "C1–Al(s)": [2.44], "H2–Co(s)": [1.52], "N4–Al(s)": [1.96], "N4–Co(s)": [2.01]}, "own_bonds_Å": {"C1–N4": 1.39, "N4–C5": 1.49, "C5–C7": 1.53, "C5–C11": 1.52}, "bader_charge_e": -0.99, "bader_charges_e": {"C1": -0.03, "N4": -1.29, "C5": 0.32, "C7": 0.02, "C11": 0.01}, "work_function_eV": {"clean": 5.0, "with_it": 4.08}, "d_band_centre_of_the_bonded_atoms_when_clean_eV": -0.72, "largest_move_of_a_slab_atom_Å": 0.2, "wavenumbers_cm-1": "630i 65 80 89 205 224 231 244 293 338 393 504 538 617 664 801 896 906 927 962 1062 1113 1148 1181 1240 1304 1343 1347 1366 1426 1432 1443 1450 1872 2881 2926 2933 2937 2992 3004 3010 3019", "structure_Å": "C1 0.00 0.00 1.38; H2 -1.15 -0.96 1.37; H3 0.57 -0.39 2.24; N4 -0.49 1.29 1.51; C5 -0.36 2.05 2.79; H6 -0.69 3.07 2.53; C7 -1.36 1.47 3.79; H8 -2.38 1.45 3.37; H9 -1.09 0.44 4.07; H10 -1.37 2.08 4.70; C11 1.06 2.10 3.33; H12 1.74 2.55 2.59; H13 1.08 2.71 4.24; H14 1.44 1.10 3.59; Al(s) 1.70 -1.00 -0.05; Co(s) -0.79 -0.97 -0.11; Co(s) 0.75 1.25 -0.07; Al(s) -1.80 1.49 0.06"}}, "notes": ["No barrier was sought between the gas and its adsorbed state."], "run_times": ["a search for a fragment's poses with the learned potential PET-MAD (78 atoms): 405 s on 16 vCPUs (AMD EPYC).", "a search for a step's saddles with the learned potential PET-MAD (78 atoms): 603 s on 16 vCPUs (AMD EPYC).", "rev-vdW-DF2 search for a saddle and its ends in our DFT code, with the learned potential PET-MAD choosing the steps (78 atoms): 1,256 s on 16 vCPUs (Intel Xeon).", "rev-vdW-DF2 relaxation of a slab in our DFT code (64 atoms): 17 s on 16 vCPUs (AMD EPYC).", "rev-vdW-DF2 single point on a slab in our DFT code, with a search for lower electronic states, 3 runs (64 to 78 atoms): 11 to 293 s each on 16 vCPUs (AMD EPYC).", "r²SCAN+rVV10 single point on a slab in our DFT code, with a search for lower electronic states, 2 runs (64 to 78 atoms): 66 to 362 s each on 16 vCPUs (AMD EPYC, Intel Xeon).", "optB88-vdW single point on a slab in our DFT code, with a search for lower electronic states, 2 runs (64 to 78 atoms): 23 to 28 s each on 16 vCPUs (AMD EPYC).", "RPBE single point on a slab in our DFT code, with a search for lower electronic states, 2 runs (64 to 78 atoms): 18 to 27 s each on 16 vCPUs (AMD EPYC).", "searches for saddles and their ends with a learned potential, and not DFT (78 atoms): 9 s on one shared H100.", "rev-vdW-DF2 force constants of an adsorbate by finite differences in our DFT code, 3 runs (78 atoms): 247 to 370 s each on 16 vCPUs (AMD EPYC, Intel Xeon)."]}